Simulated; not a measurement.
{"formula": "La3IrSn3Ge2", "space_group": "P-62m", "property": "plasma frequency and Fermi velocity", "method": {"name": "r²SCAN", "program": "The DFT code and BoltzTraP2 26.3.1", "known_error": "In our tests on 28 metals, its plasma frequencies missed the measured ones by 13% in the median and were mostly too high, most of all in the magnets Fe and FeSn, at 1.7 and 2.6 times the measured."}, "notes": ["BoltzTraP2 interpolated the bands from 1342 irreducible k-points. The sums over the Fermi surface are at 300 K, without spin–orbit coupling. The plasma frequency is Drude's, unscreened. All electrons are taken to have one mean free path λ, which isn't calculated. Correlations that make electrons heavier are left out."], "values": {"plasma_frequency_eV": 2.95, "rms_fermi_velocity_1e5_m_per_s": 3.88, "resistivity_times_mean_free_path_1e-16_ohm_m2": 24.7, "lowest_plasma_frequency_eV": 2.12, "highest_plasma_frequency_eV": 3.29, "resistivity_times_mean_free_path_along_best_axis_1e-16_ohm_m2": 22.1, "resistivity_times_mean_free_path_along_worst_axis_1e-16_ohm_m2": 32.3}, "structure": {"cell": {"a": 7.735, "c": 4.378}, "sites": [["La", "3f", 0.4047, 0, 0], ["Ir", "1a", 0, 0, 0], ["Sn", "3g", 0.7658, 0, 0.5], ["Ge", "2d", "1/3", "2/3", 0.5]], "relaxed_in": "r²SCAN", "starting_structure": "a calculated one from the Alexandria database"}, "ground_state": {"method": "r²SCAN", "program": "dft", "energy_above_hull_meV_per_atom": 98, "magnetic_order": "none"}, "notes_on_the_results": {"notes": ["The plasma frequency is 3.29 eV in the ab plane and 2.12 along c, with a root mean square of 2.95. On their own k-mesh, these sums have 0.56 states per eV and atom at the Fermi level.", "The resistivity times λ is 22.1 × 10⁻¹⁶ Ω m² in the ab plane and 32.3 along c, with a harmonic mean of 24.7."]}, "run_times": {"this_property": ["r²SCAN single point with band energies (9 atoms, 225 k-points, bands at 42 k-points): 22 s on 4 vCPUs (AMD EPYC).", "r²SCAN single point with band energies, 8 runs (9 atoms, 225 k-points): from 15 s (bands at 96 k-points) to 63 s (bands at 1,342 k-points) on 16 vCPUs, summing to 3.9 min.", "BoltzTraP2, band interpolation and Boltzmann transport, 5 runs (9 atoms, 5 bands): from 3 s (96 irreducible k-points) to 17 s (1,342 irreducible k-points) on 4 vCPUs, summing to 35 s.", "Together these used 67 vCPU-minutes."]}}